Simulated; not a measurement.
{"formula": "Ba2Sr5CaRh", "space_group": "I4mm", "property": "magnetic moments under pressure", "method": {"name": "r²SCAN, from cells of slightly less and more volume with the shape and atoms relaxed, at 0 K", "program": "dft", "known_error": "In our tests of r²SCAN on three strongly magnetic metals, the net moment's fall with pressure was within 12% of the measured one in two of them, but three times too small in YFe₂, and in 29 crystals whose d ln m/d ln V was 1 or more, another meta-GGA found no magnetic order in half, and typically differed by a factor of two in the rest."}, "notes": ["The remaining notes are on the crystal's structure and ground state.", "r²SCAN can give a metal moments that are too large, or that the real one lacks, and can choose the wrong order."], "caution": "Some of these results are doubtful; see the notes after them.", "values": {"log_moment_slope_with_log_volume": null, "hydrostatic_bulk_modulus_GPa": null}, "structure": {"cell": {"a": 8.634, "c": 12.197}, "sites": [["Ba", "4b", 0, 0.5, 0], ["Sr", "2a", 0, 0, 0.0105], ["Sr", "8c", 0.2419, 0.2419, 0.2506], ["Ca", "2a", 0, 0, 0.4817], ["Rh", "2a", 0, 0, 0.2529]], "relaxed_in": "r²SCAN", "starting_structure": "a calculated one from the Alexandria database"}, "ground_state": {"method": "r²SCAN", "program": "dft", "energy_above_hull_meV_per_atom": 16, "magnetic_order": "ferromagnetic", "kind_of_order_is_decided_in_this_method": false}, "notes_on_the_results": {"notes": ["Under pressure the energy jumps in a strained cell, as it does where the electrons end in another state, so the numbers that follow may be far off, and don't count as results. With 2% less and more volume (steps of 0.02 in ln V), and the shape and atoms relaxed, in the same magnetic order, the pressure changes by +0.26 and −0.22 GPa, which is a bulk modulus of 12.0 GPa. Each 1% of volume changes a by 0.33% and c by 0.33%. The integral of the spin density's size, which is 0.17 μB per atom, changes by +117.85% when squeezed and by +116.07% when stretched, but some spins turn over, so no slope is given.", "Its elastic constants didn't settle whether the structure is mechanically stable, and these results are for it with its symmetry kept.", "The remaining notes are on the crystal's structure and ground state.", "The magnetic order is undecided, since a rougher run with opposed spins, which are slight within the atomic spheres, ended near or below parallel spins and wasn't followed up."]}, "run_times": {"this_property": ["r²SCAN relaxation in a fixed cell, 12 runs (9 atoms, 192 k-points, spin-polarised): from 91 s (3 steps) to 9.6 min (4 steps) on 16 vCPUs (AMD EPYC), summing to 61 min."]}}